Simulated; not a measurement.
{"film": "amorphous Ga₂O₃", "defect": "an oxygen vacancy", "method": "Plane-wave PAW DFT in VASP 6.6.1, with the potentials In_d, Ga_d_GW, Zn, O and H, at 450 eV, in a periodic amorphous cell of about 72 metal atoms, made self-consistent at the one k-point (¼, ¼, ¼). Each run begins with a rough one in PBEsol, which in a charged cell gives a BRMIX warning, as it starts from neutral atoms. Every run is a single point at a structure that r²SCAN relaxed in our DFT code, in a cell that a learned potential had quenched. A defect's structure is a minimum from a search about one site. It needn't be the lowest there, nor its charge the stable one. The cell has one defect for about 100 O, and a uniform background cancels any charge. Its O are matched to the perfect film's by the least movement, which also names any vacant site, and a distance from the defect is from the nearest of that site and its H. r²SCAN and LAK are meta-GGAs, and HSE06 is a screened hybrid. A hyperfine coupling, as ESR or ENDOR sees it, is between the cell's one unpaired electron and a nucleus, with the atoms at rest, scalar relativity and no spin–orbit coupling. It has an isotropic (Fermi contact) part and a dipolar one, and its principal values include both. The core's polarisation is included for O, and left out for the metals. The nuclear g-factors are 5.586 for ¹H, −0.758 for ¹⁷O, 1.231 for ¹¹⁵In, 1.344 for ⁶⁹Ga and 0.350 for ⁶⁷Zn, from PySCF's table. An atom's spin is that within its own sphere, so the atoms' spins add up to less than one, and H's small sphere holds only about 37% of a neutral H atom's. The spread is the share of the atoms over which the spin lies, by the participation ratio of their spins' sizes. The pattern's standard deviation is that in field of all the ESR lines together, resolved splittings included, from the couplings of all the cell's In, Ga and H, taken as those isotopes, over all directions, at a g of 2 and in a much greater field. It isn't one line's width, and where one nucleus gives most of it, ESR may see separate lines. In, Ga and Zn count as bonded to O within 2.65, 2.35 and 2.5 Å, and to H within 2.45, 2.2 and 2.25, and H to O within 1.3.", "film's_making": "The film is modelled by 8 cubic, periodic and stoichiometric cells of 180 atoms, with no surface and no hydrogen of their own. A learned potential cooled each from a melt, at 10 K/ps from 1,900 to 700 K, at no pressure. r²SCAN relaxed the cells to zero pressure, though a cube keeps a shear stress of about 1 GPa, and aged them: it put a vacancy (neutral, and +2) or a proton at each O, or a hydride beside each metal atom, relaxed, undid that and relaxed again, and kept any form that was over 0.04 eV lower with no O–O or metal–metal bond. A wider search can still find lower ones. A sputtered or ALD film isn't made so, and its structure may differ.", "known_errors": "Such a form is almost never the stable one, and many sites have none. Of about 2,100, 99% lay over the mean of the two neighbouring charges in HSE06, and a neutral H atom by 1.7 to 3.2 eV. In eight small radicals in r²SCAN, each element's largest principal values were on average within 3% of those of PySCF with all electrons. In another, whose spin lies in a p orbital of O, r²SCAN's isotropic part there was 50% too large, and HSE06's 4%. At a Zn with spin in its d shell, the core's term that is left out can exceed the isotropic coupling. In six defects' cells in r²SCAN, four k-points moved the largest isotropic coupling by at most 3%, though in three the gap closed, so a larger cell, which wasn't tried, might not hold the electron so. LAK's and HSE06's values are at r²SCAN's structure, and would differ at their own. No second code has repeated a film.", "lab_check": "Against the largest principal values at ten nuclei, of interstitial Zn in ZnSe, H in CaF₂, muonium in MgO and the radicals ZnH, GaO and InO, HSE06's median miss was 5%, with eight within 30%, which passes our bars of 15% and three quarters. r²SCAN's was 5%, and LAK's 6%. But the only Ga and In among them, in GaO and InO, were 46 and 68% too small in HSE06, 30 and 44% in r²SCAN, and 10 and 12% in LAK. We found no measured coupling of a vacancy, or in a film.", "series": "Hyperfine couplings: oxygen vacancies in amorphous Ga₂O₃", "cell": {"name": "cell 5, site 136", "atoms_with_no_defect": "Ga72 O108", "side_Å": 12.87, "film's_density_g/cm³": 5.26}, "charge": "+1", "metals_about_the_vacant_site_in_the_perfect_film": "Ga3", "atoms_within_4_Å_of_the_defect_or_described_below,_by_their_numbers_in_this_cell,_xyz_in_Å": "the vacant site: 0.00 0.00 0.00; Ga 36: 1.18 -1.13 -0.26; O 150: -0.54 -1.48 -1.01; Ga 60: 0.66 1.83 -0.20; Ga 58: -2.08 -0.89 -0.25; O 170: -1.02 2.51 0.17; O 74: -0.13 1.61 -2.28; O 156: -2.56 0.18 1.18; O 144: 2.75 -0.59 0.71; O 100: 2.05 -0.76 -1.92; O 103: 1.49 2.08 1.58; O 172: 0.99 -2.98 0.17; O 84: -2.78 -0.19 -1.81; Ga 45: -2.33 1.95 1.35; Ga 16: -1.49 0.57 -2.92; O 122: 2.24 2.27 -1.15; Ga 33: 2.85 0.87 1.86; O 104: -2.69 -2.22 0.87; Ga 26: 2.95 0.81 -2.05; Ga 55: -0.19 -3.48 -1.27; O 177: 0.30 -1.54 3.38; Ga 65: 4.17 -1.97 0.54", "electrons": "one more than O²⁻, OH⁻, H⁻ and H₂ need", "spin's_spread": {"r²SCAN": 0.042, "LAK": 0.044, "HSE06": 0.039}, "atom_with_the_most_spin_in_its_sphere": {"r²SCAN": "Ga 60", "LAK": "Ga 60", "HSE06": "Ga 60"}, "nuclei,_which_are_any_H_and_the_atoms_with_the_most_spin_or_contact_density": [{"nucleus": "⁶⁹Ga of atom 60", "neighbours": "O at 1.85, 1.90, 1.98 and 2.24 Å; nearest metal Ga at 3.00 Å", "from_the_defect_Å": 1.95, "in_the_perfect_film": "O at 1.83, 1.91, 1.92, 2.03 and 2.16 Å; nearest metal Ga at 3.13 Å", "moved_from_there_Å": 0.17, "spin_in_s,_p_and_d": {"r²SCAN": "0.082 0.087 0.013", "LAK": "0.081 0.086 0.012", "HSE06": "0.084 0.090 0.014"}, "isotropic_coupling_MHz": {"r²SCAN": 1581, "LAK": 1573, "HSE06": 1604}, "principal_values_MHz": {"r²SCAN": [1521, 1524, 1699], "LAK": [1509, 1512, 1699], "HSE06": [1542, 1544, 1726]}}, {"nucleus": "⁶⁹Ga of atom 36", "neighbours": "O at 1.91, 1.91, 1.91 and 1.92 Å; nearest metal Ga at 2.90 Å", "from_the_defect_Å": 1.66, "in_the_perfect_film": "O at 1.83, 1.84, 1.86 and 1.88 Å; nearest metal Ga at 3.00 Å", "moved_from_there_Å": 0.17, "spin_in_s,_p_and_d": {"r²SCAN": "0.034 0.046 0.017", "LAK": "0.033 0.043 0.017", "HSE06": "0.034 0.047 0.018"}, "isotropic_coupling_MHz": {"r²SCAN": 652, "LAK": 624, "HSE06": 631}, "principal_values_MHz": {"r²SCAN": [615, 620, 720], "LAK": [586, 590, 697], "HSE06": [594, 599, 700]}}, {"nucleus": "¹⁷O of atom 150", "neighbours_(and_how_many_O_each_metal_has)": "Ga at 1.82 Å (4 O), Ga at 1.91 Å (4 O), Ga at 2.05 Å (5 O)", "from_the_defect_Å": 1.87, "in_the_perfect_film": "Ga at 1.85 Å (4 O), Ga at 1.90 Å (4 O), Ga at 2.02 Å (5 O)", "moved_from_there_Å": 0.93, "spin_in_s,_p_and_d": {"r²SCAN": "0.007 0.056 0.000", "LAK": "0.007 0.061 0.000", "HSE06": "0.007 0.053 0.000"}, "isotropic_coupling_MHz": {"r²SCAN": -58.8, "LAK": -59.8, "HSE06": -57.0}, "principal_values_MHz": {"r²SCAN": [-47.4, -47.7, -81.3], "LAK": [-48.3, -48.7, -82.3], "HSE06": [-45.9, -46.1, -79.0]}}, {"nucleus": "¹⁷O of atom 144", "neighbours_(and_how_many_O_each_metal_has)": "Ga at 1.86 Å (4 O), Ga at 1.92 Å (4 O), Ga at 1.99 Å (5 O)", "from_the_defect_Å": 2.9, "in_the_perfect_film": "Ga at 1.86 Å (4 O), Ga at 1.87 Å (4 O), Ga at 1.98 Å (5 O)", "moved_from_there_Å": 0.12, "spin_in_s,_p_and_d": {"r²SCAN": "0.007 0.047 0.000", "LAK": "0.007 0.049 0.000", "HSE06": "0.007 0.045 0.000"}, "isotropic_coupling_MHz": {"r²SCAN": -66.1, "LAK": -66.8, "HSE06": -64.7}, "principal_values_MHz": {"r²SCAN": [-56.6, -56.6, -85.2], "LAK": [-57.2, -57.5, -85.7], "HSE06": [-55.1, -55.5, -83.6]}}, {"nucleus": "⁶⁹Ga of atom 65", "neighbours": "O at 1.86, 1.88, 1.91, 1.99 and 2.06 Å; nearest metal Ga at 2.95 Å", "from_the_defect_Å": 4.65, "in_the_perfect_film": "O at 1.87, 1.88, 1.92, 1.98 and 1.99 Å; nearest metal Ga at 2.92 Å", "moved_from_there_Å": 0.04, "spin_in_s,_p_and_d": {"r²SCAN": "0.003 0.003 0.001", "LAK": "0.003 0.003 0.001", "HSE06": "0.003 0.002 0.001"}, "isotropic_coupling_MHz": {"r²SCAN": 67.1, "LAK": 60.2, "HSE06": 55.3}, "principal_values_MHz": {"r²SCAN": [64.7, 65.0, 71.7], "LAK": [57.6, 57.8, 65.1], "HSE06": [53.0, 53.2, 59.6]}}, {"nucleus": "⁶⁹Ga of atom 55", "neighbours": "O at 1.90, 1.92, 1.93, 2.05 and 2.12 Å; nearest metal Ga at 2.90 Å", "from_the_defect_Å": 3.71, "in_the_perfect_film": "O at 1.83, 1.85, 1.89 and 1.91 Å; nearest metal Ga at 2.96 Å", "moved_from_there_Å": 0.24, "spin_in_s,_p_and_d": {"r²SCAN": "0.004 0.002 0.000", "LAK": "0.004 0.002 0.000", "HSE06": "0.004 0.002 0.000"}, "isotropic_coupling_MHz": {"r²SCAN": 87.0, "LAK": 77.0, "HSE06": 74.0}, "principal_values_MHz": {"r²SCAN": [85.2, 85.6, 90.2], "LAK": [75.0, 75.5, 80.5], "HSE06": [72.3, 72.7, 76.9]}}], "ESR_pattern's_standard_deviation_mT": {"whole": {"r²SCAN": 68.7, "LAK": 68.0, "HSE06": 69.2}, "without_the_nucleus_that_adds_most": {"r²SCAN": 26.9, "LAK": 25.7, "HSE06": 25.9}}, "run_times": ["r²SCAN single point with spin, and hyperfine couplings, in VASP (179 atoms): 2,099 s on 16 vCPUs (AMD EPYC).", "LAK single point with spin, and hyperfine couplings, in VASP (179 atoms): 2,195 s on 16 vCPUs (AMD EPYC).", "HSE06 single point with spin, and hyperfine couplings, in VASP (179 atoms): 4,941 s on 32 vCPUs (AMD EPYC)."]}